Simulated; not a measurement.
{"material": "amorphous B₁O₀.₃₃N₀.₇₈ on 4H-SiC", "family": "amorphous insulators on GaN and silicon carbide", "design": {"channel": "4H-SiC", "host": "B", "guest": null, "share": 0.4, "nitrogen": 0.7}, "what": "one periodic stack of amorphous B₁O₀.₃₃N₀.₇₈ and 4H-SiC(0001), with two interfaces", "formula": "B68C120H24N60O24Si120", "method": "Quenched from the melt with the learned potential PET-MAD, and partly relaxed in r²SCAN with the channel's inner planes held. The barriers use this stack's line-up, HSE06 edges for the channel, and dielectric-dependent PBE0 edges for the vibrating glass. The channel is two mirrored halves, whose backs are capped with hydrogen and face each other across a gap.", "check_against_measurements": {"summary": "Barriers for holes were compared with 18 photoemission values from three groups, mostly of simple oxides on GaN. A change of insulator within one group's values was 0.63 eV off, against 1.03 eV for predicting no change, but among the metal oxides alone it was hardly better than predicting no change. Barriers for electrons failed the same check (1.6 eV off, no better than no change), and oxynitrides, the interface's own dipole and the other properties are unchecked.", "properties": {"barrier for holes": {"bar": "missed, with an error in a change of 0.63 eV, where 0.5 was allowed and predicting no change gives 1.03", "least_change_taken_as_resolved": "0.65 eV"}}, "failed": {"barrier for electrons": "an error in a change of 1.63 eV, against a bar of 0.50 and 1.60 for predicting no change"}}, "known_limit": "Against 12 measured cases on GaN and SiC, ten of this method's conduction edges were within about 0.8 eV, as often high as low. MgO's was about 3 eV too low, and that of an oxide of Al and Ti 1.5 eV too high. So a change in the barrier for electrons between insulators was no better than predicting none.", "caveats": ["By our own rule, a cell is partly crystallised if its cations' strongest Bragg peak is over half a perfect crystal's. Glassy ones have 0.15 to 0.4 of it, and some lie between.", "The hybrid's gaps of these glasses can miss those of real films by about 2 eV either way. Silica's is 9.9 eV against a measured 8.9 (Afanas'ev and Stesmans, 2000), and MgO's barriers on GaN are 2.3 eV for holes and 0.1 for electrons, against a measured 1.2 and 2.8 (Supardan and colleagues, 2019)."], "quench_ps": 13.8, "partly_crystallised": false, "strongest_bragg_peak_of_the_cations": 0.134, "barriers_ev": {"electrons": 2.001, "holes": 1.035}, "r2scan_gap_at_one_k_point_ev": 0.998, "largest_force_left_ev_angstrom": 0.04, "structure_from_learned_potential": {"lattice_angstrom": [[9.228, 5.328, 0.0], [-9.228, 5.328, 0.0], [0.0, 0.0, 48.139]], "sites_fractional": [["Si", 0.9975, 0.4968, 0.5657], ["Si", 0.1582, 0.828, 0.5671], ["Si", 0.0023, 0.9951, 0.5689], ["Si", 0.1661, 0.3287, 0.5691], ["Si", 0.3272, 0.6686, 0.5697], ["Si", 0.3305, 0.1641, 0.5688], ["Si", 0.501, 0.4967, 0.5716], ["Si", 0.6632, 0.8282, 0.5689], ["Si", 0.5031, 0.9908, 0.5715], ["Si", 0.6602, 0.3312, 0.5683], ["Si", 0.8277, 0.6711, 0.5689], ["Si", 0.8388, 0.1775, 0.5704], ["C", 0.1632, 0.665, 0.5543], ["C", 0.3343, 0.9958, 0.5587], ["C", 0.1656, 0.1633, 0.5554], ["C", 0.3329, 0.501, 0.5587], ["C", 0.4977, 0.8287, 0.556], ["C", 0.4953, 0.3296, 0.5556], ["C", 0.6616, 0.6636, 0.5556], ["C", 0.8342, 0.0029, 0.5586], ["C", 0.6651, 0.1639, 0.5579], ["C", 0.8289, 0.4996, 0.5566], ["C", 0.9967, 0.8307, 0.5541], ["C", 0.0022, 0.3325, 0.555], ["Si", 0.1663, 0.6665, 0.5159], ["Si", 0.3341, 0.9994, 0.5176], ["Si", 0.1664, 0.166, 0.5167], ["Si", 0.3339, 0.5008, 0.518], ["Si", 0.4993, 0.8321, 0.517], ["Si", 0.499, 0.333, 0.5169], ["Si", 0.6654, 0.6658, 0.5169], ["Si", 0.8338, 0.0011, 0.5178], ["Si", 0.666, 0.1655, 0.5176], ["Si", 0.8321, 0.5005, 0.5169], ["Si", 0.9992, 0.8327, 0.516], ["Si", 0.0005, 0.3325, 0.5163], ["C", 0.1667, 0.5, 0.504], ["C", 0.3333, 0.8333, 0.504], ["C", 0.1667, 1.0, 0.504], ["C", 0.3333, 0.3333, 0.504], ["C", 0.5, 0.6667, 0.504], ["C", 0.5, 0.1667, 0.504], ["C", 0.6667, 0.5, 0.504], ["C", 0.8333, 0.8333, 0.504], ["C", 0.6667, 1.0, 0.504], ["C", 0.8333, 0.3333, 0.504], ["C", 0.0, 0.6667, 0.504], ["C", 0.0, 0.1667, 0.504], ["Si", 0.1667, 0.5, 0.4647], ["Si", 0.3333, 0.8333, 0.4647], ["Si", 0.1667, 1.0, 0.4647], ["Si", 0.3333, 0.3333, 0.4647], ["Si", 0.5, 0.6667, 0.4647], ["Si", 0.5, 0.1667, 0.4647], ["Si", 0.6667, 0.5, 0.4647], ["Si", 0.8333, 0.8333, 0.4647], ["Si", 0.6667, 1.0, 0.4647], ["Si", 0.8333, 0.3333, 0.4647], ["Si", 0.0, 0.6667, 0.4647], ["Si", 0.0, 0.1667, 0.4647], ["C", 0.1667, 0.6667, 0.4516], ["C", 0.3333, 0.0, 0.4516], ["C", 0.1667, 0.1667, 0.4516], ["C", 0.3333, 0.5, 0.4516], ["C", 0.5, 0.8333, 0.4516], ["C", 0.5, 0.3333, 0.4516], ["C", 0.6667, 0.6667, 0.4516], ["C", 0.8333, 0.0, 0.4516], ["C", 0.6667, 0.1667, 0.4516], ["C", 0.8333, 0.5, 0.4516], ["C", 0.0, 0.8333, 0.4516], ["C", 0.0, 0.3333, 0.4516], ["Si", 0.1667, 0.6667, 0.4124], ["Si", 0.3333, 0.0, 0.4124], ["Si", 0.1667, 0.1667, 0.4124], ["Si", 0.3333, 0.5, 0.4124], ["Si", 0.5, 0.8333, 0.4124], ["Si", 0.5, 0.3333, 0.4124], ["Si", 0.6667, 0.6667, 0.4124], ["Si", 0.8333, 0.0, 0.4124], ["Si", 0.6667, 0.1667, 0.4124], ["Si", 0.8333, 0.5, 0.4124], ["Si", 0.0, 0.8333, 0.4124], ["Si", 0.0, 0.3333, 0.4124], ["C", 1.0, 0.5, 0.3994], ["C", 0.1667, 0.8333, 0.3994], ["C", 0.0, 0.0, 0.3994], ["C", 0.1667, 0.3333, 0.3994], ["C", 0.3333, 0.6667, 0.3994], ["C", 0.3333, 0.1667, 0.3994], ["C", 0.5, 0.5, 0.3994], ["C", 0.6667, 0.8333, 0.3994], ["C", 0.5, 1.0, 0.3994], ["C", 0.6667, 0.3333, 0.3994], ["C", 0.8333, 0.6667, 0.3994], ["C", 0.8333, 0.1667, 0.3994], ["Si", 1.0, 0.5, 0.3601], ["Si", 0.1667, 0.8333, 0.3601], ["Si", 0.0, 0.0, 0.3601], ["Si", 0.1667, 0.3333, 0.3601], ["Si", 0.3333, 0.6667, 0.3601], ["Si", 0.3333, 0.1667, 0.3601], ["Si", 0.5, 0.5, 0.3601], ["Si", 0.6667, 0.8333, 0.3601], ["Si", 0.5, 1.0, 0.3601], ["Si", 0.6667, 0.3333, 0.3601], ["Si", 0.8333, 0.6667, 0.3601], ["Si", 0.8333, 0.1667, 0.3601], ["C", 0.1667, 0.6667, 0.347], ["C", 0.3333, 0.0, 0.347], ["C", 0.1667, 0.1667, 0.347], ["C", 0.3333, 0.5, 0.347], ["C", 0.5, 0.8333, 0.347], ["C", 0.5, 0.3333, 0.347], ["C", 0.6667, 0.6667, 0.347], ["C", 0.8333, 0.0, 0.347], ["C", 0.6667, 0.1667, 0.347], ["C", 0.8333, 0.5, 0.347], ["C", 0.0, 0.8333, 0.347], ["C", 0.0, 0.3333, 0.347], ["H", 0.1667, 0.6667, 0.3247], ["H", 0.3333, 0.0, 0.3247], ["H", 0.1667, 0.1667, 0.3247], ["H", 0.3333, 0.5, 0.3247], ["H", 0.5, 0.8333, 0.3247], ["H", 0.5, 0.3333, 0.3247], ["H", 0.6667, 0.6667, 0.3247], ["H", 0.8333, 0.0, 0.3247], ["H", 0.6667, 0.1667, 0.3247], ["H", 0.8333, 0.5, 0.3247], ["H", 0.0, 0.8333, 0.3247], ["H", 0.0, 0.3333, 0.3247], ["Si", 0.0011, 0.5024, 0.0013], ["Si", 0.1646, 0.8314, 0.0], ["Si", 0.0099, 0.0029, 0.0005], ["Si", 0.1559, 0.3246, 0.0003], ["Si", 0.3371, 0.6797, 0.9967], ["Si", 0.3324, 0.1753, 0.0017], ["Si", 0.4975, 0.498, 0.0058], ["Si", 0.6746, 0.8401, 0.999], ["Si", 0.5107, 0.0039, 0.9999], ["Si", 0.6604, 0.3295, 0.9985], ["Si", 0.8364, 0.6661, 0.0001], ["Si", 0.8355, 0.1698, 0.0031], ["C", 0.1708, 0.6688, 0.0132], ["C", 0.3365, 0.0023, 0.0101], ["C", 0.1677, 0.1683, 0.0156], ["C", 0.3305, 0.5022, 0.0092], ["C", 0.504, 0.8343, 0.0127], ["C", 0.5027, 0.3352, 0.0146], ["C", 0.6675, 0.6676, 0.0107], ["C", 0.8391, 0.0011, 0.0138], ["C", 0.6676, 0.1703, 0.0141], ["C", 0.8297, 0.4964, 0.0128], ["C", 0.0002, 0.8325, 0.0138], ["C", 0.0004, 0.3378, 0.014], ["Si", 0.168, 0.6675, 0.0523], ["Si", 0.3336, 0.9997, 0.0515], ["Si", 0.1661, 0.1665, 0.0533], ["Si", 0.3322, 0.5007, 0.052], ["Si", 0.5005, 0.8337, 0.052], ["Si", 0.501, 0.3335, 0.0535], ["Si", 0.6677, 0.6677, 0.0524], ["Si", 0.8343, 0.9999, 0.0526], ["Si", 0.6667, 0.1676, 0.0527], ["Si", 0.8325, 0.4987, 0.0522], ["Si", 0.0003, 0.8331, 0.0526], ["Si", 0.9999, 0.334, 0.0529], ["C", 0.1667, 0.5, 0.0653], ["C", 0.3333, 0.8333, 0.0653], ["C", 0.1667, 1.0, 0.0653], ["C", 0.3333, 0.3333, 0.0653], ["C", 0.5, 0.6667, 0.0653], ["C", 0.5, 0.1667, 0.0653], ["C", 0.6667, 0.5, 0.0653], ["C", 0.8333, 0.8333, 0.0653], ["C", 0.6667, 1.0, 0.0653], ["C", 0.8333, 0.3333, 0.0653], ["C", 0.0, 0.6667, 0.0653], ["C", 0.0, 0.1667, 0.0653], ["Si", 0.1667, 0.5, 0.1046], ["Si", 0.3333, 0.8333, 0.1046], ["Si", 0.1667, 1.0, 0.1046], ["Si", 0.3333, 0.3333, 0.1046], ["Si", 0.5, 0.6667, 0.1046], ["Si", 0.5, 0.1667, 0.1046], ["Si", 0.6667, 0.5, 0.1046], ["Si", 0.8333, 0.8333, 0.1046], ["Si", 0.6667, 1.0, 0.1046], ["Si", 0.8333, 0.3333, 0.1046], ["Si", 0.0, 0.6667, 0.1046], ["Si", 0.0, 0.1667, 0.1046], ["C", 0.1667, 0.6667, 0.1177], ["C", 0.3333, 0.0, 0.1177], ["C", 0.1667, 0.1667, 0.1177], ["C", 0.3333, 0.5, 0.1177], ["C", 0.5, 0.8333, 0.1177], ["C", 0.5, 0.3333, 0.1177], ["C", 0.6667, 0.6667, 0.1177], ["C", 0.8333, 0.0, 0.1177], ["C", 0.6667, 0.1667, 0.1177], ["C", 0.8333, 0.5, 0.1177], ["C", 0.0, 0.8333, 0.1177], ["C", 0.0, 0.3333, 0.1177], ["Si", 0.1667, 0.6667, 0.1569], ["Si", 0.3333, 0.0, 0.1569], ["Si", 0.1667, 0.1667, 0.1569], ["Si", 0.3333, 0.5, 0.1569], ["Si", 0.5, 0.8333, 0.1569], ["Si", 0.5, 0.3333, 0.1569], ["Si", 0.6667, 0.6667, 0.1569], ["Si", 0.8333, 0.0, 0.1569], ["Si", 0.6667, 0.1667, 0.1569], ["Si", 0.8333, 0.5, 0.1569], ["Si", 0.0, 0.8333, 0.1569], ["Si", 0.0, 0.3333, 0.1569], ["C", 1.0, 0.5, 0.1699], ["C", 0.1667, 0.8333, 0.1699], ["C", 0.0, 0.0, 0.1699], ["C", 0.1667, 0.3333, 0.1699], ["C", 0.3333, 0.6667, 0.1699], ["C", 0.3333, 0.1667, 0.1699], ["C", 0.5, 0.5, 0.1699], ["C", 0.6667, 0.8333, 0.1699], ["C", 0.5, 1.0, 0.1699], ["C", 0.6667, 0.3333, 0.1699], ["C", 0.8333, 0.6667, 0.1699], ["C", 0.8333, 0.1667, 0.1699], ["Si", 1.0, 0.5, 0.2092], ["Si", 0.1667, 0.8333, 0.2092], ["Si", 0.0, 0.0, 0.2092], ["Si", 0.1667, 0.3333, 0.2092], ["Si", 0.3333, 0.6667, 0.2092], ["Si", 0.3333, 0.1667, 0.2092], ["Si", 0.5, 0.5, 0.2092], ["Si", 0.6667, 0.8333, 0.2092], ["Si", 0.5, 1.0, 0.2092], ["Si", 0.6667, 0.3333, 0.2092], ["Si", 0.8333, 0.6667, 0.2092], ["Si", 0.8333, 0.1667, 0.2092], ["C", 0.1667, 0.6667, 0.2223], ["C", 0.3333, 0.0, 0.2223], ["C", 0.1667, 0.1667, 0.2223], ["C", 0.3333, 0.5, 0.2223], ["C", 0.5, 0.8333, 0.2223], ["C", 0.5, 0.3333, 0.2223], ["C", 0.6667, 0.6667, 0.2223], ["C", 0.8333, 0.0, 0.2223], ["C", 0.6667, 0.1667, 0.2223], ["C", 0.8333, 0.5, 0.2223], ["C", 0.0, 0.8333, 0.2223], ["C", 0.0, 0.3333, 0.2223], ["H", 0.1667, 0.6667, 0.2445], ["H", 0.3333, 0.0, 0.2445], ["H", 0.1667, 0.1667, 0.2445], ["H", 0.3333, 0.5, 0.2445], ["H", 0.5, 0.8333, 0.2445], ["H", 0.5, 0.3333, 0.2445], ["H", 0.6667, 0.6667, 0.2445], ["H", 0.8333, 0.0, 0.2445], ["H", 0.6667, 0.1667, 0.2445], ["H", 0.8333, 0.5, 0.2445], ["H", 0.0, 0.8333, 0.2445], ["H", 0.0, 0.3333, 0.2445], ["B", 0.5847, 0.4123, 0.6165], ["B", 0.3212, 0.4881, 0.7003], ["B", 0.294, 0.2595, 0.6702], ["B", 0.4879, 0.2601, 0.8168], ["N", 0.7193, 0.1281, 0.8322], ["B", 0.9156, 0.369, 0.6163], ["N", 0.3524, 0.6304, 0.7763], ["B", 0.9643, 0.2456, 0.7401], ["B", 0.1511, 0.8407, 0.8581], ["B", 0.7801, 0.22, 0.7063], ["B", 0.4438, 0.2676, 0.7576], ["O", 0.5652, 0.0121, 0.9671], ["N", 0.1683, 0.2952, 0.6039], ["N", 0.829, 0.154, 0.9677], ["N", 0.4135, 0.4876, 0.808], ["O", 0.9213, 0.3257, 0.7554], ["N", 0.8319, 0.7147, 0.6037], ["N", 0.7045, 0.2486, 0.7875], ["B", 0.0737, 0.1898, 0.9109], ["B", 0.9111, 0.5864, 0.8681], ["O", 0.8073, 0.7805, 0.8805], ["B", 0.8105, 0.0594, 0.697], ["B", 0.6907, 0.1064, 0.8622], ["B", 0.9393, 0.9274, 0.8117], ["N", 0.7722, 0.5141, 0.8558], ["N", 0.985, 0.9958, 0.7863], ["B", 0.3224, 0.2264, 0.9107], ["B", 0.4158, 0.7689, 0.9377], ["O", 0.2951, 0.8776, 0.6386], ["B", 0.6368, 0.7579, 0.9412], ["B", 0.367, 0.8449, 0.6175], ["B", 0.636, 0.1631, 0.8133], ["B", 0.8353, 0.2533, 0.7783], ["N", 0.6561, 0.9466, 0.6485], ["B", 0.6841, 0.4767, 0.6706], ["O", 0.3417, 0.7215, 0.9633], ["N", 0.502, 0.3636, 0.8383], ["B", 0.6525, 0.3396, 0.7726], ["N", 0.816, 0.1489, 0.8802], ["B", 0.4537, 0.3383, 0.6933], ["N", 0.1955, 0.1993, 0.9253], ["B", 0.1609, 0.1406, 0.7473], ["N", 0.9552, 0.1941, 0.9244], ["B", 0.464, 0.2592, 0.9518], ["N", 0.8826, 0.1639, 0.7922], ["B", 0.7773, 0.6153, 0.9398], ["B", 0.6495, 0.3534, 0.7181], ["B", 0.1336, 0.3466, 0.8302], ["O", 0.6476, 0.3361, 0.6029], ["N", 0.5724, 0.2959, 0.744], ["N", 0.6613, 0.8241, 0.6051], ["N", 0.0767, 0.1959, 0.8815], ["N", 0.6109, 0.4285, 0.6977], ["N", 0.0147, 0.501, 0.6016], ["O", 0.0232, 0.9707, 0.6021], ["B", 0.969, 0.2136, 0.9539], ["N", 0.5101, 0.9522, 0.6071], ["N", 0.6972, 0.0912, 0.6899], ["B", 0.9571, 0.1901, 0.8671], ["B", 0.3884, 0.401, 0.8321], ["O", 0.7661, 0.4912, 0.7727], ["N", 0.9024, 0.8714, 0.8352], ["N", 0.0059, 0.7428, 0.8628], ["N", 0.7151, 0.6955, 0.9282], ["O", 0.826, 0.9539, 0.6857], ["O", 0.8549, 0.2329, 0.6039], ["B", 0.9023, 0.8016, 0.8597], ["B", 0.8349, 0.7895, 0.9087], ["N", 0.6936, 0.8736, 0.9632], ["B", 0.8411, 0.6255, 0.7671], ["B", 0.8832, 0.7366, 0.6551], ["N", 0.9854, 0.2353, 0.8389], ["O", 0.1274, 0.7882, 0.9666], ["N", 0.2703, 0.8278, 0.7696], ["N", 0.5346, 0.0341, 0.8706], ["B", 0.2413, 0.2206, 0.6158], ["N", 0.285, 0.701, 0.6049], ["N", 0.2405, 0.7473, 0.7168], ["O", 0.063, 0.5852, 0.6627], ["N", 0.5002, 0.322, 0.7872], ["B", 0.3, 0.5237, 0.8002], ["N", 0.8344, 0.5898, 0.6657], ["B", 0.001, 0.6577, 0.9637], ["N", 0.1135, 0.2775, 0.9666], ["B", 0.3084, 0.729, 0.7746], ["N", 0.8636, 0.6595, 0.9652], ["N", 0.5204, 0.4844, 0.6061], ["O", 0.3032, 0.2263, 0.7498], ["N", 0.1064, 0.7823, 0.6031], ["B", 0.1537, 0.835, 0.6329], ["N", 0.4948, 0.1327, 0.8237], ["N", 0.7722, 0.4915, 0.926], ["N", 0.4222, 0.8683, 0.9168], ["O", 0.1217, 0.4177, 0.6439], ["B", 0.1676, 0.3332, 0.6326], ["N", 0.7717, 0.7832, 0.6482], ["O", 0.4499, 0.2524, 0.9234], ["O", 0.4997, 0.7056, 0.9318], ["O", 0.0029, 0.529, 0.9669], ["B", 0.405, 0.5801, 0.7526], ["N", 0.2499, 0.3318, 0.8441], ["B", 0.9183, 0.5204, 0.6568], ["N", 0.0264, 0.8282, 0.6438], ["O", 0.3177, 0.1654, 0.6036], ["N", 0.8505, 0.3809, 0.6424], ["B", 0.6957, 0.0149, 0.9629], ["B", 0.4776, 0.4558, 0.7857], ["N", 0.3634, 0.5828, 0.7248], ["B", 0.1277, 0.6483, 0.6055], ["B", 0.6947, 0.3008, 0.6411], ["B", 0.611, 0.909, 0.6195], ["B", 0.7479, 0.8905, 0.6609], ["B", 0.2515, 0.7963, 0.742], ["B", 0.7145, 0.3489, 0.9386], ["B", 0.217, 0.249, 0.8691], ["B", 0.0122, 0.9373, 0.9433], ["B", 0.145, 0.5169, 0.6642], ["B", 0.4745, 0.9474, 0.895], ["N", 0.3358, 0.2231, 0.9679], ["N", 0.2438, 0.5491, 0.686], ["B", 0.8419, 0.4383, 0.9076], ["B", 0.1875, 0.1906, 0.9559], ["O", 0.0587, 0.1986, 0.7547], ["N", 0.0623, 0.0227, 0.9661], ["O", 0.0919, 0.9981, 0.7422], ["N", 0.6125, 0.3046, 0.9627], ["N", 0.2252, 0.2484, 0.6452], ["B", 0.6369, 0.0568, 0.6625], ["B", 0.742, 0.7628, 0.6184], ["O", 0.9443, 0.5112, 0.8876], ["B", 0.5026, 0.2173, 0.6586], ["O", 0.4848, 0.512, 0.7596], ["N", 0.9191, 0.7609, 0.7621], ["B", 0.9839, 0.8263, 0.6123], ["B", 0.4307, 0.0337, 0.8493], ["B", 0.64, 0.4434, 0.8487], ["N", 0.3913, 0.2019, 0.6773], ["N", 0.3359, 0.366, 0.6932], ["N", 0.5904, 0.157, 0.6513], ["N", 0.1618, 0.4538, 0.8106], ["B", 0.9958, 0.9085, 0.7627], ["B", 0.8625, 0.1732, 0.822], ["B", 0.9743, 0.1214, 0.7802], ["N", 0.9753, 0.8799, 0.9187], ["B", 0.8405, 0.2012, 0.9091], ["N", 0.6037, 0.3766, 0.6471], ["O", 0.3251, 0.2395, 0.8825], ["N", 0.2819, 0.9387, 0.8528], ["B", 0.279, 0.6446, 0.7103], ["N", 0.7798, 0.2901, 0.9189], ["N", 0.8956, 0.1872, 0.7151], ["O", 0.7666, 0.3355, 0.7122]]}, "structure_after_r2scan": {"lattice_angstrom": [[9.228, 5.328, 0.0], [-9.228, 5.328, 0.0], [0.0, 0.0, 48.139]], "sites_fractional": [["Si", 0.9998, 0.4978, 0.566], ["Si", 0.1589, 0.8292, 0.5673], ["Si", 0.0031, 0.996, 0.5691], ["Si", 0.1658, 0.3292, 0.5694], ["Si", 0.3284, 0.67, 0.5697], ["Si", 0.3309, 0.1653, 0.5689], ["Si", 0.501, 0.4989, 0.571], ["Si", 0.6641, 0.8297, 0.569], ["Si", 0.5037, 0.9921, 0.5713], ["Si", 0.661, 0.3316, 0.5687], ["Si", 0.8282, 0.6723, 0.5692], ["Si", 0.8393, 0.1789, 0.5704], ["C", 0.1642, 0.6664, 0.5541], ["C", 0.3348, 0.9972, 0.5586], ["C", 0.1661, 0.1642, 0.5554], ["C", 0.3322, 0.5014, 0.5584], ["C", 0.4985, 0.8299, 0.5558], ["C", 0.4966, 0.3305, 0.5558], ["C", 0.6624, 0.6652, 0.5554], ["C", 0.835, 0.0041, 0.5586], ["C", 0.6655, 0.1651, 0.5579], ["C", 0.8295, 0.4999, 0.5571], ["C", 0.997, 0.8312, 0.5541], ["C", 0.0025, 0.3327, 0.5548], ["Si", 0.1663, 0.6666, 0.516], ["Si", 0.334, 0.9995, 0.5177], ["Si", 0.1665, 0.1661, 0.5168], ["Si", 0.3336, 0.5009, 0.5179], ["Si", 0.4994, 0.832, 0.517], ["Si", 0.4992, 0.333, 0.517], ["Si", 0.6655, 0.6661, 0.5169], ["Si", 0.8342, 0.0015, 0.5179], ["Si", 0.666, 0.1657, 0.5176], ["Si", 0.8321, 0.5005, 0.5172], ["Si", 0.9993, 0.8328, 0.5161], ["Si", 0.0007, 0.3325, 0.5164], ["C", 0.1667, 0.5, 0.504], ["C", 0.3333, 0.8333, 0.504], ["C", 0.1667, 1.0, 0.504], ["C", 0.3333, 0.3333, 0.504], ["C", 0.5, 0.6667, 0.504], ["C", 0.5, 0.1667, 0.504], ["C", 0.6667, 0.5, 0.504], ["C", 0.8333, 0.8333, 0.504], ["C", 0.6667, 1.0, 0.504], ["C", 0.8333, 0.3333, 0.504], ["C", 0.0, 0.6667, 0.504], ["C", 0.0, 0.1667, 0.504], ["Si", 0.1667, 0.5, 0.4647], ["Si", 0.3333, 0.8333, 0.4647], ["Si", 0.1667, 1.0, 0.4647], ["Si", 0.3333, 0.3333, 0.4647], ["Si", 0.5, 0.6667, 0.4647], ["Si", 0.5, 0.1667, 0.4647], ["Si", 0.6667, 0.5, 0.4647], ["Si", 0.8333, 0.8333, 0.4647], ["Si", 0.6667, 1.0, 0.4647], ["Si", 0.8333, 0.3333, 0.4647], ["Si", 0.0, 0.6667, 0.4647], ["Si", 0.0, 0.1667, 0.4647], ["C", 0.1667, 0.6667, 0.4516], ["C", 0.3333, 0.0, 0.4516], ["C", 0.1667, 0.1667, 0.4516], ["C", 0.3333, 0.5, 0.4516], ["C", 0.5, 0.8333, 0.4516], ["C", 0.5, 0.3333, 0.4516], ["C", 0.6667, 0.6667, 0.4516], ["C", 0.8333, 0.0, 0.4516], ["C", 0.6667, 0.1667, 0.4516], ["C", 0.8333, 0.5, 0.4516], ["C", 0.0, 0.8333, 0.4516], ["C", 0.0, 0.3333, 0.4516], ["Si", 0.1667, 0.6667, 0.4124], ["Si", 0.3333, 0.0, 0.4124], ["Si", 0.1667, 0.1667, 0.4124], ["Si", 0.3333, 0.5, 0.4124], ["Si", 0.5, 0.8333, 0.4124], ["Si", 0.5, 0.3333, 0.4124], ["Si", 0.6667, 0.6667, 0.4124], ["Si", 0.8333, 0.0, 0.4124], ["Si", 0.6667, 0.1667, 0.4124], ["Si", 0.8333, 0.5, 0.4124], ["Si", 0.0, 0.8333, 0.4124], ["Si", 0.0, 0.3333, 0.4124], ["C", 1.0, 0.5, 0.3994], ["C", 0.1667, 0.8333, 0.3994], ["C", 0.0, 0.0, 0.3994], ["C", 0.1667, 0.3333, 0.3994], ["C", 0.3333, 0.6667, 0.3994], ["C", 0.3333, 0.1667, 0.3994], ["C", 0.5, 0.5, 0.3994], ["C", 0.6667, 0.8333, 0.3994], ["C", 0.5, 1.0, 0.3994], ["C", 0.6667, 0.3333, 0.3994], ["C", 0.8333, 0.6667, 0.3994], ["C", 0.8333, 0.1667, 0.3994], ["Si", 1.0, 0.5, 0.3601], ["Si", 0.1667, 0.8333, 0.3601], ["Si", 0.0, 0.0, 0.3601], ["Si", 0.1667, 0.3333, 0.3601], ["Si", 0.3333, 0.6667, 0.3601], ["Si", 0.3333, 0.1667, 0.3601], ["Si", 0.5, 0.5, 0.3601], ["Si", 0.6667, 0.8333, 0.3601], ["Si", 0.5, 1.0, 0.3601], ["Si", 0.6667, 0.3333, 0.3601], ["Si", 0.8333, 0.6667, 0.3601], ["Si", 0.8333, 0.1667, 0.3601], ["C", 0.1667, 0.6667, 0.347], ["C", 0.3333, 0.0, 0.347], ["C", 0.1667, 0.1667, 0.347], ["C", 0.3333, 0.5, 0.347], ["C", 0.5, 0.8333, 0.347], ["C", 0.5, 0.3333, 0.347], ["C", 0.6667, 0.6667, 0.347], ["C", 0.8333, 0.0, 0.347], ["C", 0.6667, 0.1667, 0.347], ["C", 0.8333, 0.5, 0.347], ["C", 0.0, 0.8333, 0.347], ["C", 0.0, 0.3333, 0.347], ["H", 0.1667, 0.6667, 0.3247], ["H", 0.3333, 0.0, 0.3247], ["H", 0.1667, 0.1667, 0.3247], ["H", 0.3333, 0.5, 0.3247], ["H", 0.5, 0.8333, 0.3247], ["H", 0.5, 0.3333, 0.3247], ["H", 0.6667, 0.6667, 0.3247], ["H", 0.8333, 0.0, 0.3247], ["H", 0.6667, 0.1667, 0.3247], ["H", 0.8333, 0.5, 0.3247], ["H", 0.0, 0.8333, 0.3247], ["H", 0.0, 0.3333, 0.3247], ["Si", 0.0002, 0.5023, 0.0009], ["Si", 0.1635, 0.8308, 0.9994], ["Si", 0.0108, 0.0042, 0.9999], ["Si", 0.1558, 0.3251, 0.9999], ["Si", 0.337, 0.6801, 0.9965], ["Si", 0.3324, 0.1761, 0.0011], ["Si", 0.4964, 0.4966, 0.0051], ["Si", 0.6746, 0.8408, 0.9986], ["Si", 0.5101, 0.0037, 0.9994], ["Si", 0.661, 0.3304, 0.9983], ["Si", 0.8359, 0.6668, 0.9999], ["Si", 0.8348, 0.1696, 0.0025], ["C", 0.1702, 0.6687, 0.0131], ["C", 0.336, 0.0023, 0.0096], ["C", 0.1681, 0.1692, 0.0154], ["C", 0.33, 0.5026, 0.0093], ["C", 0.5037, 0.8346, 0.0127], ["C", 0.5027, 0.3351, 0.0147], ["C", 0.6664, 0.6675, 0.0107], ["C", 0.8391, 0.0019, 0.0136], ["C", 0.6672, 0.1703, 0.0139], ["C", 0.8298, 0.4974, 0.013], ["C", 0.0002, 0.8334, 0.0137], ["C", 0.9996, 0.3379, 0.0139], ["Si", 0.1679, 0.6674, 0.052], ["Si", 0.3334, 0.9996, 0.0512], ["Si", 0.1661, 0.1664, 0.0531], ["Si", 0.3322, 0.5005, 0.0518], ["Si", 0.5004, 0.8337, 0.0517], ["Si", 0.5011, 0.3334, 0.0533], ["Si", 0.6672, 0.6673, 0.0523], ["Si", 0.8344, 1.0, 0.0523], ["Si", 0.6668, 0.1677, 0.0525], ["Si", 0.8324, 0.4985, 0.052], ["Si", 0.0003, 0.8333, 0.0523], ["Si", 0.9996, 0.334, 0.0526], ["C", 0.1667, 0.5, 0.0653], ["C", 0.3333, 0.8333, 0.0653], ["C", 0.1667, 1.0, 0.0653], ["C", 0.3333, 0.3333, 0.0653], ["C", 0.5, 0.6667, 0.0653], ["C", 0.5, 0.1667, 0.0653], ["C", 0.6667, 0.5, 0.0653], ["C", 0.8333, 0.8333, 0.0653], ["C", 0.6667, 1.0, 0.0653], ["C", 0.8333, 0.3333, 0.0653], ["C", 0.0, 0.6667, 0.0653], ["C", 0.0, 0.1667, 0.0653], ["Si", 0.1667, 0.5, 0.1046], ["Si", 0.3333, 0.8333, 0.1046], ["Si", 0.1667, 1.0, 0.1046], ["Si", 0.3333, 0.3333, 0.1046], ["Si", 0.5, 0.6667, 0.1046], ["Si", 0.5, 0.1667, 0.1046], ["Si", 0.6667, 0.5, 0.1046], ["Si", 0.8333, 0.8333, 0.1046], ["Si", 0.6667, 1.0, 0.1046], ["Si", 0.8333, 0.3333, 0.1046], ["Si", 0.0, 0.6667, 0.1046], ["Si", 0.0, 0.1667, 0.1046], ["C", 0.1667, 0.6667, 0.1177], ["C", 0.3333, 0.0, 0.1177], ["C", 0.1667, 0.1667, 0.1177], ["C", 0.3333, 0.5, 0.1177], ["C", 0.5, 0.8333, 0.1177], ["C", 0.5, 0.3333, 0.1177], ["C", 0.6667, 0.6667, 0.1177], ["C", 0.8333, 0.0, 0.1177], ["C", 0.6667, 0.1667, 0.1177], ["C", 0.8333, 0.5, 0.1177], ["C", 0.0, 0.8333, 0.1177], ["C", 0.0, 0.3333, 0.1177], ["Si", 0.1667, 0.6667, 0.1569], ["Si", 0.3333, 0.0, 0.1569], ["Si", 0.1667, 0.1667, 0.1569], ["Si", 0.3333, 0.5, 0.1569], ["Si", 0.5, 0.8333, 0.1569], ["Si", 0.5, 0.3333, 0.1569], ["Si", 0.6667, 0.6667, 0.1569], ["Si", 0.8333, 0.0, 0.1569], ["Si", 0.6667, 0.1667, 0.1569], ["Si", 0.8333, 0.5, 0.1569], ["Si", 0.0, 0.8333, 0.1569], ["Si", 0.0, 0.3333, 0.1569], ["C", 1.0, 0.5, 0.1699], ["C", 0.1667, 0.8333, 0.1699], ["C", 0.0, 0.0, 0.1699], ["C", 0.1667, 0.3333, 0.1699], ["C", 0.3333, 0.6667, 0.1699], ["C", 0.3333, 0.1667, 0.1699], ["C", 0.5, 0.5, 0.1699], ["C", 0.6667, 0.8333, 0.1699], ["C", 0.5, 1.0, 0.1699], ["C", 0.6667, 0.3333, 0.1699], ["C", 0.8333, 0.6667, 0.1699], ["C", 0.8333, 0.1667, 0.1699], ["Si", 1.0, 0.5, 0.2092], ["Si", 0.1667, 0.8333, 0.2092], ["Si", 0.0, 0.0, 0.2092], ["Si", 0.1667, 0.3333, 0.2092], ["Si", 0.3333, 0.6667, 0.2092], ["Si", 0.3333, 0.1667, 0.2092], ["Si", 0.5, 0.5, 0.2092], ["Si", 0.6667, 0.8333, 0.2092], ["Si", 0.5, 1.0, 0.2092], ["Si", 0.6667, 0.3333, 0.2092], ["Si", 0.8333, 0.6667, 0.2092], ["Si", 0.8333, 0.1667, 0.2092], ["C", 0.1667, 0.6667, 0.2223], ["C", 0.3333, 0.0, 0.2223], ["C", 0.1667, 0.1667, 0.2223], ["C", 0.3333, 0.5, 0.2223], ["C", 0.5, 0.8333, 0.2223], ["C", 0.5, 0.3333, 0.2223], ["C", 0.6667, 0.6667, 0.2223], ["C", 0.8333, 0.0, 0.2223], ["C", 0.6667, 0.1667, 0.2223], ["C", 0.8333, 0.5, 0.2223], ["C", 0.0, 0.8333, 0.2223], ["C", 0.0, 0.3333, 0.2223], ["H", 0.1667, 0.6667, 0.2445], ["H", 0.3333, 0.0, 0.2445], ["H", 0.1667, 0.1667, 0.2445], ["H", 0.3333, 0.5, 0.2445], ["H", 0.5, 0.8333, 0.2445], ["H", 0.5, 0.3333, 0.2445], ["H", 0.6667, 0.6667, 0.2445], ["H", 0.8333, 0.0, 0.2445], ["H", 0.6667, 0.1667, 0.2445], ["H", 0.8333, 0.5, 0.2445], ["H", 0.0, 0.8333, 0.2445], ["H", 0.0, 0.3333, 0.2445], ["B", 0.5784, 0.4187, 0.6172], ["B", 0.3217, 0.4873, 0.6985], ["B", 0.2938, 0.2562, 0.6699], ["B", 0.4873, 0.2594, 0.8158], ["N", 0.7181, 0.1237, 0.8314], ["B", 0.9205, 0.374, 0.6162], ["N", 0.3505, 0.6255, 0.7733], ["B", 0.9725, 0.2547, 0.7389], ["B", 0.1504, 0.8422, 0.8583], ["B", 0.8066, 0.2529, 0.7035], ["B", 0.4445, 0.2626, 0.7564], ["O", 0.5641, 0.011, 0.9668], ["N", 0.1659, 0.2939, 0.6042], ["N", 0.8278, 0.1541, 0.967], ["N", 0.4126, 0.4852, 0.8054], ["O", 0.9177, 0.3199, 0.755], ["N", 0.8331, 0.7185, 0.6037], ["N", 0.7031, 0.2444, 0.787], ["B", 0.0764, 0.1964, 0.9103], ["B", 0.9075, 0.5885, 0.8681], ["O", 0.8083, 0.7874, 0.8797], ["B", 0.8438, 0.0983, 0.6926], ["B", 0.6917, 0.1065, 0.8615], ["B", 0.9421, 0.926, 0.8103], ["N", 0.7676, 0.5186, 0.8562], ["N", 0.9884, 0.9936, 0.7846], ["B", 0.3264, 0.2382, 0.9105], ["B", 0.4163, 0.7723, 0.9374], ["O", 0.2973, 0.8792, 0.6387], ["B", 0.6373, 0.7586, 0.9405], ["B", 0.3695, 0.8488, 0.6175], ["B", 0.6346, 0.1599, 0.8128], ["B", 0.8323, 0.246, 0.7777], ["N", 0.6677, 0.9615, 0.6474], ["B", 0.6818, 0.4831, 0.6704], ["O", 0.3418, 0.7208, 0.9631], ["N", 0.5008, 0.3643, 0.8367], ["B", 0.6534, 0.3374, 0.7719], ["N", 0.8184, 0.1524, 0.8793], ["B", 0.4525, 0.337, 0.6932], ["N", 0.1975, 0.2044, 0.9249], ["B", 0.1601, 0.136, 0.7458], ["N", 0.9544, 0.1943, 0.9239], ["B", 0.4675, 0.2672, 0.9515], ["N", 0.8782, 0.154, 0.7911], ["B", 0.777, 0.6156, 0.9393], ["B", 0.6547, 0.3608, 0.7176], ["B", 0.1316, 0.3411, 0.8278], ["O", 0.6427, 0.3352, 0.6039], ["N", 0.574, 0.2944, 0.7428], ["N", 0.6622, 0.8269, 0.605], ["N", 0.0819, 0.2085, 0.881], ["N", 0.6094, 0.4298, 0.6972], ["N", 0.0261, 0.5028, 0.6014], ["O", 0.0273, 0.972, 0.602], ["B", 0.9676, 0.2138, 0.9533], ["N", 0.5121, 0.956, 0.6068], ["N", 0.7322, 0.1311, 0.6852], ["B", 0.9596, 0.1946, 0.8662], ["B", 0.3887, 0.4033, 0.8303], ["O", 0.7671, 0.4888, 0.7726], ["N", 0.902, 0.8703, 0.8338], ["N", 0.0037, 0.7447, 0.8625], ["N", 0.714, 0.6948, 0.9273], ["O", 0.8532, 0.9859, 0.6825], ["O", 0.8551, 0.2366, 0.6035], ["B", 0.9016, 0.8038, 0.8588], ["B", 0.8345, 0.7928, 0.9077], ["N", 0.6953, 0.8744, 0.9628], ["B", 0.8474, 0.6231, 0.7671], ["B", 0.8857, 0.7434, 0.6558], ["N", 0.9848, 0.231, 0.8374], ["O", 0.1239, 0.7856, 0.9663], ["N", 0.2898, 0.8382, 0.7663], ["N", 0.5359, 0.0354, 0.8702], ["B", 0.2396, 0.2193, 0.6159], ["N", 0.2902, 0.7061, 0.6046], ["N", 0.2633, 0.7625, 0.7133], ["O", 0.0588, 0.5822, 0.6622], ["N", 0.4997, 0.3191, 0.786], ["B", 0.2965, 0.5162, 0.797], ["N", 0.8323, 0.5953, 0.6654], ["B", 0.997, 0.6558, 0.9631], ["N", 0.1115, 0.2769, 0.9665], ["B", 0.3149, 0.7307, 0.7716], ["N", 0.8608, 0.6602, 0.965], ["N", 0.519, 0.4908, 0.6055], ["O", 0.3023, 0.2184, 0.7491], ["N", 0.1076, 0.7817, 0.603], ["B", 0.1564, 0.8383, 0.6333], ["N", 0.4953, 0.1339, 0.8233], ["N", 0.7762, 0.4946, 0.9256], ["N", 0.4206, 0.8721, 0.9169], ["O", 0.0982, 0.3968, 0.6452], ["B", 0.1569, 0.3236, 0.6332], ["N", 0.7785, 0.7945, 0.6482], ["O", 0.4532, 0.2613, 0.9232], ["O", 0.5014, 0.7109, 0.9313], ["O", 0.9983, 0.5268, 0.9668], ["B", 0.4081, 0.5792, 0.75], ["N", 0.2507, 0.3359, 0.8427], ["B", 0.9141, 0.524, 0.6557], ["N", 0.0287, 0.8292, 0.6437], ["O", 0.3196, 0.1683, 0.6035], ["N", 0.8452, 0.3927, 0.6396], ["B", 0.6948, 0.0153, 0.9621], ["B", 0.477, 0.4524, 0.7836], ["N", 0.3727, 0.5882, 0.7219], ["B", 0.1329, 0.6508, 0.6058], ["B", 0.689, 0.3115, 0.6357], ["B", 0.6154, 0.9153, 0.6193], ["B", 0.7638, 0.9108, 0.6597], ["B", 0.2723, 0.8092, 0.7386], ["B", 0.7184, 0.3513, 0.9382], ["B", 0.2217, 0.2621, 0.8687], ["B", 0.0147, 0.9401, 0.943], ["B", 0.1362, 0.5095, 0.6638], ["B", 0.4751, 0.9499, 0.8948], ["N", 0.3398, 0.2335, 0.9678], ["N", 0.2458, 0.549, 0.6837], ["B", 0.8396, 0.4376, 0.9065], ["B", 0.1891, 0.1943, 0.9554], ["O", 0.0571, 0.1948, 0.7532], ["N", 0.0688, 0.0259, 0.9658], ["O", 0.0887, 0.9942, 0.7399], ["N", 0.6155, 0.3096, 0.9625], ["N", 0.2204, 0.2431, 0.6452], ["B", 0.6531, 0.079, 0.66], ["B", 0.7449, 0.7682, 0.6186], ["O", 0.9415, 0.5094, 0.8865], ["B", 0.5065, 0.2231, 0.6578], ["O", 0.4833, 0.507, 0.7572], ["N", 0.9292, 0.7578, 0.7615], ["B", 0.9861, 0.8261, 0.6124], ["B", 0.4311, 0.0362, 0.8492], ["B", 0.6357, 0.4435, 0.8487], ["N", 0.394, 0.2031, 0.6767], ["N", 0.3314, 0.3609, 0.6931], ["N", 0.5916, 0.1656, 0.6486], ["N", 0.1573, 0.441, 0.8065], ["B", 0.9999, 0.9057, 0.7614], ["B", 0.86, 0.1657, 0.821], ["B", 0.9745, 0.1177, 0.7788], ["N", 0.9723, 0.8821, 0.9187], ["B", 0.841, 0.2029, 0.9083], ["N", 0.6007, 0.3857, 0.6466], ["O", 0.3328, 0.2592, 0.8824], ["N", 0.2813, 0.9418, 0.8527], ["B", 0.2906, 0.6518, 0.7072], ["N", 0.7779, 0.2896, 0.9182], ["N", 0.9265, 0.223, 0.7115], ["O", 0.7808, 0.3568, 0.7124]]}, "definitions": "The barrier for holes is the channel's valence edge less the insulator's, and that for electrons is the insulator's conduction edge less the channel's. By our own rule, the glass's valence edge passes over one filled level for every 20 anions, which in oxides usually puts it 0.2 to 0.7 eV under the highest, and with nitrogen can put it further. Its conduction edge passes over up to as many empty levels that are spread over fewer than ten atoms.", "run_times": ["r²SCAN and HSE06 on the channel's crystal (8 atoms): 8 s on 16 vCPUs (Intel Xeon).", "melt, quench and vibrations of the glass with PET-MAD, 6 runs (150 atoms): 3,141 to 7,347 s each on 4 vCPUs (AMD EPYC).", "r²SCAN relaxation of the glass in the DFT code, 6 runs (150 atoms): 185 to 853 s each on 16 vCPUs (AMD EPYC, Intel Xeon).", "levels of the glass in the DFT code, once with HSE06 and twice with dielectric-dependent PBE0, 6 runs (150 atoms): 237 to 1,122 s each on 16 vCPUs (AMD EPYC, Intel Xeon).", "melt and quench of the insulator on the channel with PET-MAD, 10 runs (320 atoms): 1,036 to 2,466 s each on 16 vCPUs (AMD EPYC).", "r²SCAN relaxation of the stack in the DFT code, 10 runs (416 atoms): 170 to 564 s each on 16 vCPUs (AMD EPYC, Intel Xeon)."]}